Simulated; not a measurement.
{"formula": "Rh5Ir", "space_group": "Cmmm", "property": "optical response and colour of a metal", "method": {"name": "r²SCAN", "program": "dft", "known_error": "In our tests on 21 metals, its reflectance near 633 nm missed the measured one by 4 percentage points in the median, but by 19 to 28 in copper, TiN and AuAl₂, and in an earlier test by 38 in VN."}, "notes": ["The spectrum is that of independent particles, without local fields or spin–orbit coupling. The free electrons' damping isn't calculated, but taken as 0.1 eV. The transitions between bands are smeared by 0.1 eV, and their lifetimes, which would smooth peaks and dips, are left out.", "A reflectance is a flat surface's at normal incidence, and the colour is that of its mirror reflection in daylight. They and ε are means over polarisations. The film is free-standing and has that mean ε, and the sunlight is AM1.5G. The sphere is far smaller than the wavelength, and a value for a range is a mean over photon energy.", "The lowest plasmon is taken as the first energy at which ε₁ rises through zero with an ε₂ under 2, or under 5 if that zero is sharp. The strongest peak of energy loss can lie far higher. Over 8 eV ε₁ often grazes zero, so the plasmon can be many eV wide, and another zero could have counted. Its energy hasn't been tested against measurement."], "values": {"unscreened_plasma_energy_of_free_electrons_eV": 8.8, "least_unscreened_plasma_energy_over_polarisations_eV": 8.21, "polarisation_of_plasmon_and_onset": "along c", "lowest_plasmon_eV": 9.15, "interband_onset_eV": null, "reflectance_percent": {"450 nm": 77, "550 nm": 82, "633 nm": 82, "650 nm": 82}, "permittivity_at_633_nm": {"ε1": -38, "ε2": 36}, "interband_ε2": {"0.5 eV": 130, "0.75 eV": 71, "1 eV": 58, "1.25 eV": 52, "1.5 eV": 49, "2 eV": 33, "3 eV": 16, "5 eV": 3.9}, "plasmonic_quality_−ε1/ε2_at_633_nm": 1.1, "colour_CIELAB": {"L*": 92, "a*": -1, "b*": 3, "C*": 3}, "sunlight_absorbed_by_an_opaque_piece_percent": 17, "daylight_through_a_10_nm_film_percent": 9, "width_of_hyperbolic_range_eV": 0.0, "absorption_of_a_small_sphere_in_water_um2_per_um3": {"400 to 700 nm": 6.3, "700 to 1350 nm": 1.5}, "mean_interband_ε2_from_800_to_2500_nm": 65}, "structure": {"cell": {"a": 3.807, "b": 11.42, "c": 3.808}, "sites": [["Rh", "2a", 0, 0, 0], ["Rh", "4i", 0, 0.3334, 0], ["Rh", "4j", 0, 0.1648, 0.5], ["Ir", "2c", 0.5, 0, 0.5]], "relaxed_in": "r²SCAN", "starting_structure": "a calculated one from the Alexandria database"}, "ground_state": {"method": "r²SCAN", "program": "dft", "energy_above_hull_meV_per_atom": 4, "magnetic_order": "none"}, "notes_on_the_results": {"notes": ["The free electrons' plasma energy is 8.80 eV (8.9 along a, 8.2 along b and 9.3 along c). The plasmon is given for light polarised along c, where the crystal conducts best. With the transitions between bands, the lowest plasmon lies at 9.15 eV, where that polarisation's ε₁ rises through zero and ε₂, with the free electrons' part, is 1.5.", "For light polarised along c, the ε₂ of the transitions between bands is already over 1 at 0.3 eV, the lowest energy that is looked at, so no onset is given. A clear window, in which it stays under 1 just above the plasmon, is looked for only where the plasmon lies under 5 eV.", "The absorption of a small sphere of it in water has no strong, clear peak between 0.5 and 5 eV, but rises to 79 μm² per μm³ by 5 eV. The sphere's plasmon needs ε₁ near −3.5 and a small ε₂."]}, "run_times": {"this_property": ["r²SCAN single point with independent-particle optics (6 atoms, 756 k-points, 378-point k-mesh for the optics, 113 bands, k·p interpolation between the k-points): 2.3 min on 4 vCPUs (Intel Xeon)."]}}